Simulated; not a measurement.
{"property": "hyperfine couplings of a paramagnetic defect, as ESR and ENDOR would see them", "host": "β-Ga₂O₃", "formula": "Ga2O3", "defect": "Ge on a site of Ga next to a vacancy of Ga", "symbol": "Ge_Ga–v_Ga", "charge": 0, "spin_S": "1", "lies_on": "site 1 of Ga's 2 kinds (4 O at a mean 1.84 Å in the crystal) and site 1 of Ga's 2 kinds (4 O at a mean 1.84 Å in the crystal)", "method": "Every coupling is calculated by DFT, and not measured, in the plane-wave PAW program VASP 6.6.1 (a patched build), with the tensors as in Szász, Hornos, Marsman and Gali (Phys. Rev. B 88, 075202). Each is under its method's name: the screened hybrid HSE06; DD-PBE0, an unscreened hybrid with a share of 1/ε∞ = 0.265 of exact exchange (with ε∞ from r²SCAN in our DFT code); the meta-GGA r²SCAN; or the GGA PBEsol. With less exact exchange a trapped carrier tends to spread further. The cell has 170 sites, on r²SCAN's lattice from our DFT code, with the Γ point alone, a cutoff of 405 eV and the PAW files Ga_d_GW, Ge_d_GW and O. The starting structure and the spin came from an earlier search over sites, shapes and spins, in r²SCAN and HSE06 in our DFT code. HSE06 relaxed it at that spin, aiming at forces under 0.05 eV/Å. Each method was then made self-consistent at that one structure and spin, from HSE06's orbitals. The contact term includes VASP's perturbative term for the core's polarisation at O, which VASP finds with a GGA's potential in every method. It leaves out the frozen core's polarisation at Ga and Ge. No zero-field splitting is given, since this method can't give one for spins on heavier atoms or on separate anions. The calculation is scalar-relativistic, with no spin–orbit coupling, and so has no g shift and no orbital term. It has no vibrations either. Nuclear spins, moments and abundances are from EasySpin's table, after Stone (IAEA INDC(NDS)-0658 and 0650).", "lab_check": "For nuclei other than transition-metal guests' own, the method passed its check against 73 measured couplings of 45 centres: HSE06's median error in a coupling's size was 7%, with 65 within 30%. DD-PBE0's was 7%, r²SCAN's 10% and PBEsol's 19%. HSE06's median error in 16 measured quadrupole couplings' sizes was 8%, and 58 of 71 centres had the point group of their source's model. Signs weren't checked, and many of the measured values were read from abstracts or from others' tables. Another 8 measured centres have no finished calculation.", "known_error": "In tests in HSE06 on a few centres, the largest coupling of the atom with the most spin changed by up to 7% in a cell twice as large (5 centres, in SiC, AlN, Si₃N₄ and HfO₂), by up to 3% with a higher cutoff and finer grids (9 centres), and by under 1% when relaxed further (10). In the first two of those tests, weaker couplings changed by up to 11% and 6%. All of those were at the Γ point. For five more centres in smaller cells of InGaZnO₄, In₂O₃ and ZnO, three of them at a mean-value point, the higher cutoff and finer grids changed none by over 4%. In narrower gaps the spin reaches further, and the errors are larger: for Se⁺ in Si, in PBEsol, 512 sites on a mesh changed the nearest Si's coupling by about 20%, and a weaker one by over a factor of two. Each PAW file was tested on a few small radicals or free ions, against all-electron X2C in PySCF in the same functional, with the coupling's operator by our own code. Each isotope below has VASP's error in a for the worst test with s-like spin, and for the worst with pure p or d spin, whose a comes from polarisation alone, where there was such a test. Those errors are percentages of the all-electron HSE06 value, and a positive one lies on the side away from zero. With p or d spin, much of r²SCAN's and PBEsol's difference from HSE06 in a is this error in the core's treatment, so b and the atoms' spins compare the functionals more fairly. The field gradients weren't tested in that way. Quadrupole couplings of B, Zn, Ga, Ge and In may be somewhat off. Searching 61 defects again, with three times the random moves, found a lower state at 7 of their 183 stable charges (4%).", "definitions": "Couplings are for H = S·A·I, with the state's whole spin S, and include the sign of the isotope's magnetic moment. The isotropic part a is the contact term. The axial part b is half of the dipolar principal value of largest size, so an axial tensor has a + 2b along its axis and a − b across it. At g = 2, 28.0 MHz splits a line by 1 mT. Vzz is the electric field gradient's principal value of largest size, and η is |Vxx − Vyy|/|Vzz|. In the methods other than HSE06, b and Vzz are from the principal values whose axes lie nearest to HSE06's. An atom's spin is the net spin, in electrons, of all the space that is nearer to it than to any other atom, so a vacancy's is shared among its neighbours. The parts by angular momentum are those within its PAW sphere, which misses much of a diffuse orbital and can take in some of a neighbour's. Places are in Å from the defect's middle. They and the axes are in the Cartesian frame of the primitive cell below. A small v is a vacancy.", "structure_in_HSE06": {"in_words": "One Ge lies between the sites, with 6 O at 1.90 to 1.93 Å. A 4-fold site of Ga is empty, 1.80 Å from the Ge. A 4-fold site of Ga is empty, 1.80 Å from the Ge. The two empty sites are 3.61 Å apart.", "atoms_as_element_x_y_z_spin": ["Ge 0.00 0.00 0.00 0.00", "O -0.32 1.37 1.28 0.01", "O 0.32 -1.37 -1.28 0.01", "O -0.32 -1.37 1.28 0.01", "O 0.32 1.37 -1.28 0.01", "O 1.92 0.00 0.20 0.00", "O -1.92 0.00 -0.20 0.00", "O -1.22 0.01 -3.51 0.94", "O 1.22 -0.01 3.51 0.94"]}, "spin_on_all_atoms_by_element": {"HSE06": {"Ga": -0.03, "Ge": 0.0, "O": 2.03}, "DD-PBE0": {"Ga": -0.03, "Ge": 0.0, "O": 2.03}, "r²SCAN": {"Ga": -0.04, "Ge": 0.0, "O": 2.04}, "PBEsol": {"Ga": -0.03, "Ge": 0.0, "O": 2.03}}, "isotopes": {"⁷³Ge": {"I": "9/2", "γ/2π_MHz/T": -1.49, "Q_barn": -0.19, "natural_abundance_percent": 7.73, "tests_on_radicals": {"with s-like spin": {"all_electron_a_in_HSE06_MHz": -209, "VASP's_error_percent": {"HSE06": -3, "r²SCAN": -4, "PBEsol": 0}}, "with pure p spin": {"all_electron_a_in_HSE06_MHz": -60.2, "VASP's_error_percent": {"HSE06": -12, "r²SCAN": -18, "PBEsol": 1}}, "VASP's_error_in_b_in_HSE06_percent": -1}}, "¹⁷O": {"I": "5/2", "γ/2π_MHz/T": -5.774, "Q_barn": -0.0256, "natural_abundance_percent": 0.038, "tests_on_radicals": {"with s-like spin": {"all_electron_a_in_HSE06_MHz": -275, "VASP's_error_percent": {"HSE06": 3, "r²SCAN": 15, "PBEsol": 6}}, "with pure p spin": {"all_electron_a_in_HSE06_MHz": -58.8, "VASP's_error_percent": {"HSE06": 5, "r²SCAN": 69, "PBEsol": 19}}, "VASP's_error_in_b_in_HSE06_percent": 2}}, "⁶⁹Ga": {"I": "3/2", "γ/2π_MHz/T": 10.248, "Q_barn": 0.171, "natural_abundance_percent": 60.108, "tests_on_radicals": {"with s-like spin": {"all_electron_a_in_HSE06_MHz": 1783, "VASP's_error_percent": {"HSE06": -1, "r²SCAN": -3, "PBEsol": 0}}, "with pure p spin": {"all_electron_a_in_HSE06_MHz": -310, "VASP's_error_percent": {"HSE06": 22, "r²SCAN": 31, "PBEsol": 5}}, "VASP's_error_in_b_in_HSE06_percent": -2}}}, "about_the_shells": "No symmetry was imposed on the runs. The approximate point group has those of the crystal's operations that keep the nearby atoms within 0.07 Å (0.2 Å in a flexible network, if its bonds match), and the main spins and their couplings within 15%, in HSE06 or on a mesh if one was run. Spins and tensors are averaged over it, since the supercell and its k-point often have less symmetry than the defect. Where they split like nuclei by more than that, the group found is too low. A shell is the nuclei of one element that lie about as far from the defect's middle and whose principal values match within about 5% of the largest, by symmetry or by chance. Its values are their mean, and its place, neighbours and axis are those of one of them. Only the defect's own atoms, those with the most spin and the most strongly coupled are given, and none that lies nearly as close to the defect's image in the next cell. The values are for one frozen structure, whose spin can be gathered on fewer atoms than ESR finds. A real centre that hops or tunnels between like distortions shows their average, and one on another of the host's sites may differ.", "approximate_point_group": "C2h", "shells": [{"nucleus": "⁷³Ge", "count": 1, "role": "the defect's own", "place_Å": "0.00 0.00 0.00", "from_the_nearest_atom_with_the_most_spin_Å": 3.72, "neighbours": "6 O at 1.90 to 1.93 Å", "spin_on_each_atom": {"HSE06": 0.0, "DD-PBE0": 0.0, "r²SCAN": -0.001, "PBEsol": -0.001}, "isotropic_a_MHz": {"HSE06": 0.28, "DD-PBE0": 0.27, "r²SCAN": 0.58, "PBEsol": 1.14}, "axial_b_MHz": {"HSE06": -0.06, "DD-PBE0": -0.06, "r²SCAN": -0.06, "PBEsol": -0.05}, "principal_values_in_HSE06_MHz": [0.34, 0.33, 0.17], "axis_of_b_in_HSE06": "0.33 0.00 0.95", "quadrupole_coupling_eQVzz/h_MHz": {"HSE06": -14.0, "DD-PBE0": -14.1, "r²SCAN": -13.2, "PBEsol": -12.7}, "η_in_HSE06": 0.73}, {"nucleus": "¹⁷O", "count": 2, "role": "the one with the most spin in HSE06", "place_Å": "-1.22 0.01 -3.51", "neighbours": "2 Ga at 1.98 Å", "spin_on_each_atom": {"HSE06": 0.936, "DD-PBE0": 0.94, "r²SCAN": 0.9, "PBEsol": 0.79}, "spin_in_its_sphere_in_HSE06": {"s": 0.013, "p": 0.735}, "isotropic_a_MHz": {"HSE06": -23.3, "DD-PBE0": -24.0, "r²SCAN": -51.3, "PBEsol": -13.4}, "core's_part_of_a_in_HSE06_MHz": 58.1, "axial_b_MHz": {"HSE06": -67.9, "DD-PBE0": -68.1, "r²SCAN": -66.0, "PBEsol": -57.0}, "principal_values_in_HSE06_MHz": [-159, 45.2, 44.0], "axis_of_b_in_HSE06": "0.83 0.00 0.56", "quadrupole_coupling_eQVzz/h_MHz": {"HSE06": -14.8, "DD-PBE0": -14.8, "r²SCAN": -14.1, "PBEsol": -11.5}, "η_in_HSE06": 0.3}, {"nucleus": "⁶⁹Ga", "count": 4, "place_Å": "-0.78 -1.55 -4.65", "from_the_nearest_atom_with_the_most_spin_Å": 1.98, "neighbours": "6 O at 1.92 to 2.08 Å", "spin_on_each_atom": {"HSE06": -0.006, "DD-PBE0": -0.006, "r²SCAN": -0.007, "PBEsol": -0.006}, "spin_in_its_sphere_in_HSE06": {"s": -0.005, "p": -0.007, "d": 0.002}, "isotropic_a_MHz": {"HSE06": -42.8, "DD-PBE0": -42.5, "r²SCAN": -45.5, "PBEsol": -47.5}, "axial_b_MHz": {"HSE06": -0.23, "DD-PBE0": -0.25, "r²SCAN": -0.27, "PBEsol": -0.16}, "principal_values_in_HSE06_MHz": [-43.3, -42.7, -42.4], "axis_of_b_in_HSE06": "0.13 0.84 0.53", "quadrupole_coupling_eQVzz/h_MHz": {"HSE06": 11.5, "DD-PBE0": 11.6, "r²SCAN": 10.9, "PBEsol": 10.6}, "η_in_HSE06": 0.19}, {"nucleus": "¹⁷O", "count": 4, "place_Å": "-2.70 -1.50 -5.26", "from_the_nearest_atom_with_the_most_spin_Å": 2.74, "neighbours": "4 Ga at 1.88 to 2.10 Å", "spin_on_each_atom": {"HSE06": 0.024, "DD-PBE0": 0.023, "r²SCAN": 0.031, "PBEsol": 0.044}, "spin_in_its_sphere_in_HSE06": {"s": 0.001, "p": 0.021}, "isotropic_a_MHz": {"HSE06": -2.17, "DD-PBE0": -2.24, "r²SCAN": -2.67, "PBEsol": -1.02}, "core's_part_of_a_in_HSE06_MHz": 1.82, "axial_b_MHz": {"HSE06": -2.35, "DD-PBE0": -2.28, "r²SCAN": -2.94, "PBEsol": -3.83}, "principal_values_in_HSE06_MHz": [-6.87, 0.18, 0.16], "axis_of_b_in_HSE06": "0.49 0.54 0.68", "quadrupole_coupling_eQVzz/h_MHz": {"HSE06": -2.32, "DD-PBE0": -2.32, "r²SCAN": -2.18, "PBEsol": -2.15}, "η_in_HSE06": 0.39}, {"nucleus": "⁶⁹Ga", "count": 2, "place_Å": "0.71 0.01 -7.33", "from_the_nearest_atom_with_the_most_spin_Å": 4.28, "neighbours": "4 O at 1.83 to 1.86 Å", "spin_on_each_atom": {"HSE06": 0.0, "DD-PBE0": 0.0, "r²SCAN": 0.0, "PBEsol": 0.0}, "isotropic_a_MHz": {"HSE06": -1.99, "DD-PBE0": -1.9, "r²SCAN": -2.78, "PBEsol": -3.64}, "axial_b_MHz": {"HSE06": 0.16, "DD-PBE0": 0.16, "r²SCAN": 0.18, "PBEsol": 0.18}, "principal_values_in_HSE06_MHz": [-2.2, -2.09, -1.68], "axis_of_b_in_HSE06": "-0.54 0.00 0.84", "quadrupole_coupling_eQVzz/h_MHz": {"HSE06": 15.4, "DD-PBE0": 15.4, "r²SCAN": 15.0, "PBEsol": 14.7}, "η_in_HSE06": 0.75}, {"nucleus": "⁶⁹Ga", "count": 4, "place_Å": "-4.05 -1.52 -3.96", "from_the_nearest_atom_with_the_most_spin_Å": 3.25, "neighbours": "4 O at 1.83 to 1.88 Å", "spin_on_each_atom": {"HSE06": -0.001, "DD-PBE0": -0.001, "r²SCAN": -0.001, "PBEsol": -0.001}, "isotropic_a_MHz": {"HSE06": -1.56, "DD-PBE0": -1.53, "r²SCAN": -1.8, "PBEsol": -2.48}, "axial_b_MHz": {"HSE06": 0.2, "DD-PBE0": 0.2, "r²SCAN": 0.2, "PBEsol": 0.19}, "principal_values_in_HSE06_MHz": [-1.79, -1.72, -1.15], "axis_of_b_in_HSE06": "0.81 0.53 0.24", "quadrupole_coupling_eQVzz/h_MHz": {"HSE06": 14.8, "DD-PBE0": 14.8, "r²SCAN": 14.5, "PBEsol": 14.6}, "η_in_HSE06": 0.5}, {"nucleus": "⁶⁹Ga", "count": 2, "place_Å": "-2.54 -0.01 -6.72", "from_the_nearest_atom_with_the_most_spin_Å": 3.47, "neighbours": "6 O at 1.92 to 2.11 Å", "spin_on_each_atom": {"HSE06": -0.001, "DD-PBE0": -0.001, "r²SCAN": -0.001, "PBEsol": -0.001}, "isotropic_a_MHz": {"HSE06": -0.98, "DD-PBE0": -0.94, "r²SCAN": -1.64, "PBEsol": -2.74}, "axial_b_MHz": {"HSE06": 0.21, "DD-PBE0": 0.21, "r²SCAN": 0.21, "PBEsol": 0.18}, "principal_values_in_HSE06_MHz": [-1.31, -1.06, -0.56], "axis_of_b_in_HSE06": "0.43 0.00 0.90", "quadrupole_coupling_eQVzz/h_MHz": {"HSE06": 13.0, "DD-PBE0": 13.0, "r²SCAN": 12.6, "PBEsol": 12.6}, "η_in_HSE06": 0.05}], "agreement_between_methods": {"about": "Each is against HSE06. The overlap is 1 − Σ|s − s′|/Σ(|s| + |s′|) over all atoms, and is 1 where their spins are the same. The counts and the mean are over the shells above that have a principal value of 5 MHz or more in HSE06, and the mean is of the changes' sizes, in the principal value whose axis lies nearest to that of HSE06's largest. DD-PBE0 has nearly HSE06's share of exact exchange in this host, so their agreement is little test.", "DD-PBE0": {"overlap_of_the_atoms'_spins": 1.0, "shells_with_the_same_sign_of_a": "3 of 3", "same_strongest_shell": true, "mean_change_in_the_largest_principal_value_percent": 1}, "r²SCAN": {"overlap_of_the_atoms'_spins": 0.96, "shells_with_the_same_sign_of_a": "3 of 3", "same_strongest_shell": true, "mean_change_in_the_largest_principal_value_percent": 15}, "PBEsol": {"overlap_of_the_atoms'_spins": 0.86, "shells_with_the_same_sign_of_a": "3 of 3", "same_strongest_shell": true, "mean_change_in_the_largest_principal_value_percent": 19}}, "host_crystal": {"space_group": "C2/m", "primitive_cell_Å": ["0.0000 3.0398 0.0000", "-1.3888 0.0000 5.6410", "6.1283 -1.5199 0.0022"], "supercell_matrix": [[-2, -2, -1], [-4, 1, 0], [1, -1, -2]], "nearest_image_Å": 12.6}, "run_times": ["a rough start in PBEsol or PBEsol+U, an HSE06 relaxation, and the couplings in HSE06 and then in the three other methods, in VASP (169 atoms): 8,888 s on 32 vCPUs (Intel Xeon)."]}